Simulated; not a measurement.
{"formula": "Cs3In2Cl9", "space_group": "R-3c", "property": "effective masses", "method": {"name": "r²SCAN+rVV10 without spin–orbit coupling or phonons, as the bare bands' conductivity masses, averaged over each edge's carriers at 300 K", "program": "The DFT code and BoltzTraP2 26.3.1", "known_error": "We have no test on bands as narrow as its holes', whose masses depend strongly on the functional, and whose real carriers often hop as small polarons, while in our tests the electrons' masses of 12 semiconductors were 8% off HSE06's."}, "notes": ["A carrier's mass is the harmonic mean over directions.", "The distance to the next band is the least at one k-point, among the states within 0.1 eV of the edge.", "The remaining notes are on the crystal's structure and ground state.", "The gap of a halide in r²SCAN+rVV10 is typically 25 to 35% too narrow, by our tests."], "structure": {"cell": {"a": 12.637, "c": 18.01}, "sites": [["Cs", "18e", 0.3398, 0, 0.25], ["In", "12c", 0, 0, 0.1505], ["Cl", "18e", 0.8456, 0, 0.25], ["Cl", "36f", 0.0036, 0.1733, 0.4117]], "relaxed_in": "r²SCAN+rVV10", "starting_structure": "a measured one from the Crystallography Open Database"}, "values": {"electron_mass_mₑ": 0.63, "electron_masses_by_direction_mₑ": {"in the ab plane": 0.52, "along c": 1.1}, "electron_density_of_states_mass_mₑ": 0.62, "effective_density_of_conduction_states_at_300_K_per_cm3": 1.2e+19, "conduction_bottom_at": "Γ", "distance_to_the_next_conduction_band_eV": 0.24, "hole_mass_mₑ": 3.5, "hole_masses_by_direction_mₑ": {"in the ab plane": 3.6, "along c": 3.4}, "hole_density_of_states_mass_mₑ": 4.0, "effective_density_of_valence_states_at_300_K_per_cm3": 2e+20, "valence_top_at": "Γ", "distance_to_the_next_valence_band_eV": 0.0}, "ground_state": {"method": "r²SCAN+rVV10", "program": "dft", "energy_above_hull_meV_per_atom": 0, "magnetic_order": "none"}, "run_times": {"this_property": ["r²SCAN+rVV10 single point with band energies, 5 runs (28 atoms, 3×3×3 k-mesh): from 15 s (bands at 14 k-points) to 98 s (bands at 94 k-points) on 16 vCPUs, summing to 5.8 min.", "BoltzTraP2, band interpolation and Boltzmann transport (28 atoms, 19 bands, 279 irreducible k-points): 4 s on 4 vCPUs (AMD EPYC).", "Together these used 93 vCPU-minutes."]}}